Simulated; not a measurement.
{"formula": "Sc6Pd5Sb", "space_group": "Cmmm", "property": "plasma frequency and Fermi velocity", "method": {"name": "r²SCAN", "program": "The DFT code and BoltzTraP2 26.3.1", "known_error": "In our tests on 28 metals, its plasma frequencies missed the measured ones by 13% in the median and were mostly too high, most of all in the magnets Fe and FeSn, at 1.7 and 2.6 times the measured."}, "notes": ["BoltzTraP2 interpolated the bands from 15802 irreducible k-points. The sums over the Fermi surface are at 300 K, without spin–orbit coupling. The plasma frequency is Drude's, unscreened. All electrons are taken to have one mean free path λ, which isn't calculated. Correlations that make electrons heavier are left out."], "structure": {"cell": {"a": 4.718, "b": 14.282, "c": 6.666}, "sites": [["Sc", "4k", 0, 0, 0.238], ["Sc", "8n", 0, 0.3278, 0.2428], ["Pd", "2b", 0.5, 0, 0], ["Pd", "4i", 0, 0.1613, 0], ["Pd", "4j", 0, 0.1736, 0.5], ["Sb", "2c", 0.5, 0, 0.5]], "relaxed_in": "r²SCAN", "starting_structure": "a calculated one from the Alexandria database"}, "values": {"plasma_frequency_eV": 3.45, "rms_fermi_velocity_1e5_m_per_s": 4.43, "resistivity_times_mean_free_path_1e-16_ohm_m2": 19.7, "lowest_plasma_frequency_eV": 2.9, "highest_plasma_frequency_eV": 4.21, "resistivity_times_mean_free_path_along_best_axis_1e-16_ohm_m2": 14.0, "resistivity_times_mean_free_path_along_worst_axis_1e-16_ohm_m2": 25.9}, "ground_state": {"method": "r²SCAN", "program": "dft", "energy_above_hull_meV_per_atom": 57, "magnetic_order": "none"}, "notes_on_the_results": {"notes": ["The plasma frequency is 4.21 eV along c, 3.11 along a and 2.90 along b, with a root mean square of 3.45. On their own k-mesh, these sums have 0.43 states per eV and atom at the Fermi level.", "The resistivity times λ is 14.0 × 10⁻¹⁶ Ω m² along c, 23.6 along a and 25.9 along b, with a harmonic mean of 19.7."]}, "run_times": {"this_property": ["r²SCAN single point with band energies, 36 runs (12 atoms, 192 k-points): from 10 s (bands at 70 k-points) to 62 s (bands at 1,068 k-points) on 16 vCPUs, summing to 22 min.", "BoltzTraP2, band interpolation and Boltzmann transport, 5 runs (12 atoms, 7 bands): from 2 s (70 irreducible k-points) to 39 s (2,760 irreducible k-points) on 4 vCPUs (AMD EPYC), summing to 55 s.", "BoltzTraP2, band interpolation and Boltzmann transport, 2 runs (12 atoms, 7 bands): 3.7 min (7,476 irreducible k-points) and 18 min (15,802 irreducible k-points) on 32 vCPUs.", "Together these used 18 vCPU-hours."]}}